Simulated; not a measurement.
{"material": "amorphous Si₆₄Zn₂₄Ti₁₂ oxide", "nominal_atomic_percent": {"O": 63.77, "Si": 23.19, "Ti": 4.35, "Zn": 8.7}, "how_its_cells_were_made": "The learned potential PET-MAD-S 1.6 cooled 6 melts of about 99 atoms (starting temperature 3700 to 4300 K) at 82 to 94 K/ps, with its pressure corrected to DFT's, to 45% of their starting temperature, and then to 300 K in a few ps. VASP, in r²SCAN+rVV10 without spin, then relaxed each glass's atoms and volume at 0 K. Springs kept the hot anions from pairing. So fast a quench leaves more disorder than a real glass has, and the composition may really crystallise or unmix.", "cell": "Number 4 of 6. One cell's values scatter about the glass's.", "atoms_in_the_cell": {"O": 63, "Si": 23, "Ti": 4, "Zn": 9}, "structure": {"method": "A learned potential's quench, last relaxed in r²SCAN+rVV10 by our DFT code.", "cubic_cell_side_angstrom": 10.975, "positions_angstrom": {"O": [[4.45, 1.87, 7.89], [10.9, 8.69, 1.74], [4.24, 6.88, 5.42], [7.98, 6.32, 2.46], [3.4, 4.31, 2.52], [4.33, 8.63, 10.62], [5.8, 3.5, 10.22], [5.4, 5.43, 8.89], [10.68, 6.98, 6.19], [0.77, 3.74, 10.89], [5.44, 0.31, 6.08], [8.1, 9.04, 2.68], [9.63, 10.44, 5.35], [7.34, 2.55, 1.3], [6.32, 7.69, 4.05], [1.92, 7.48, 0.56], [0.16, 10.4, 10.26], [9.08, 7.58, 4.4], [0.45, 8.99, 7.63], [6.78, 0.83, 8.33], [5.88, 4.71, 2.22], [2.12, 6.76, 7.08], [0.36, 10.97, 3.06], [5.15, 1.15, 0.06], [9.19, 4.93, 9.24], [0.74, 3.44, 2.66], [8.85, 1.61, 3.87], [3.26, 3.66, 9.32], [4.29, 6.76, 2.64], [2.04, 2.43, 7.19], [6.44, 8.61, 8.92], [3.06, 9.04, 6.32], [7.46, 5.38, 0.0], [4.6, 10.32, 8.52], [10.64, 3.32, 7.66], [3.93, 8.98, 3.88], [10.27, 6.71, 0.12], [9.39, 4.09, 2.02], [0.17, 6.57, 8.72], [3.02, 2.3, 4.12], [10.32, 5.1, 4.34], [4.32, 7.66, 8.07], [0.19, 0.63, 7.74], [8.76, 9.97, 8.81], [8.42, 5.6, 6.07], [2.38, 1.05, 9.39], [9.21, 10.89, 1.15], [2.54, 2.14, 1.42], [1.31, 8.55, 4.35], [7.69, 9.11, 0.11], [4.13, 5.36, 0.27], [8.97, 1.93, 9.34], [2.45, 10.97, 4.87], [0.01, 1.52, 0.99], [7.46, 3.42, 7.9], [2.31, 10.1, 0.85], [2.26, 9.03, 9.4], [0.44, 6.05, 2.26], [6.69, 0.06, 1.81], [10.94, 1.84, 5.47], [8.65, 7.41, 9.17], [5.0, 2.02, 2.5], [8.66, 1.5, 6.62]], "Si": [[9.61, 6.26, 5.25], [4.86, 8.81, 9.05], [0.67, 7.37, 7.41], [9.82, 6.4, 9.6], [2.6, 9.37, 4.78], [3.55, 2.72, 2.66], [9.41, 1.09, 5.22], [7.86, 10.01, 1.44], [5.33, 0.52, 7.66], [10.67, 4.72, 2.82], [2.72, 8.75, 10.94], [7.95, 1.88, 8.05], [0.41, 7.23, 1.17], [0.46, 2.08, 7.04], [7.78, 7.61, 3.37], [3.49, 7.54, 6.71], [4.51, 4.5, 9.92], [6.06, 1.51, 1.33], [4.44, 5.35, 1.88], [7.9, 8.79, 9.51], [4.71, 7.56, 4.0], [1.0, 2.78, 1.16], [3.02, 2.27, 8.49]], "Ti": [[1.22, 10.4, 8.87], [6.96, 4.61, 9.37], [7.58, 4.71, 1.61], [0.32, 10.49, 1.38]], "Zn": [[9.4, 0.3, 10.17], [9.1, 1.93, 2.03], [10.39, 3.36, 9.66], [9.12, 4.36, 7.2], [4.09, 1.0, 5.08], [1.31, 1.34, 4.08], [9.8, 10.0, 7.2], [3.38, 0.67, 0.15], [10.57, 9.22, 4.11]]}}, "density": {"method": "The volume that VASP's r²SCAN+rVV10 gave after the learned potential's quench.", "known_error": "It was 4% from the measured density (root mean square) in 45 oxide glasses and dense films.", "g_per_cm3": 3.06}, "thermal_conductivity": {"method": "Calculated by the harmonic theory of Allen and Feldman, in r²SCAN+rVV10 without spin, by our plane-wave PAW DFT code. That relaxed the cell's atoms again at its volume, to 0.003 eV/Å, and found its force constants by perturbation theory, at 500 eV and Γ. They were interpolated to 4×4×4 wavevectors, with the long-ranged forces of the Born charges. A mode's diffusivity sums its couplings to the others by the heat flux, and we gave that sum's delta function a Gaussian's standard deviation of 1.4 meV, which is four spacings of the lower half of the modes. The modes have Bose–Einstein statistics, and the structure is frozen at every temperature. Anharmonicity, the long free paths of sound waves, any electrons' heat and a film's interfaces are left out.", "known_error": "It usually reads low, and it failed its check on films. For about 55 bulk oxide glasses at room temperature, it gave a median 0.8 of the measured value, and 0.65 to 1.1 for eight in ten. About a quarter of those were measured as diffusivities, which we multiplied by our own heat capacities. For 19 oxide and nitride films the median was 0.8 too, but that range was 0.5 to 1.6, and it predicted the changes between one laboratory's films no better than assuming none. In–Zn and In–Ga–Zn oxides read 0.45 to 0.75, and no oxide of Hf or Zr could be checked. Other temperatures are nearly unchecked, and the cold values can be much lower still, as Si₃N₄'s was at 100 K.", "at_300_k_w_per_m_k": 0.798, "along_x_y_and_z_at_300_k_w_per_m_k": [0.911, 0.763, 0.72], "by_temperature_w_per_m_k": {"100 K": 0.423, "150 K": 0.568, "200 K": 0.668, "250 K": 0.742, "300 K": 0.798, "400 K": 0.876, "500 K": 0.925, "600 K": 0.957}}, "dielectric_response": {"method": "Perturbation theory in r²SCAN+rVV10 by our DFT code, on a shifted 2×2×2 mesh, with the ions' part from the harmonic modes at Γ. One soft mode can dominate that part in a cell.", "known_error": "These weren't themselves checked against measurements. In 356 oxide cells both constants were a median 2% above those of a method in VASP, whose static constant erred by about 25% against measured oxides. That one was 1.6 to 1.8 times too high for five of nine films with much La or Zr, and only 0.4 to 0.6 of the four highest measured constants, those of Nb₂O₅, SrTa₂O₆, LaLuO₃ and a bismuth borate.", "electronic_dielectric_constant": 2.71, "static_dielectric_constant": 6.6, "mean_born_charges_e": {"O": -1.75, "Si": 3.31, "Ti": 4.04, "Zn": 2.02}}, "run_times": ["r²SCAN+rVV10 relaxation, perturbation theory with a field and Allen–Feldman sums in our DFT code (99 atoms): 470 s on 16 vCPUs (AMD EPYC)."]}